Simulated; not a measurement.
{"material": "amorphous SiO₂/largely crystalline HfO₂ with an oxide layer of 50% Al and 50% Ce, at 10.9×10¹⁴ cations/cm²", "family": "thinner and thicker dipole layers between amorphous silica and largely crystalline hafnia", "design": {"dopant": "Al", "codopant": "Ce", "share": 50, "cations": 12}, "added_cations_1e14_per_cm2": {"Al": 5.44, "Ce": 5.44}, "method": "Learned potentials made this structure. NEP89 quenched the two films, and PET-MAD relaxed them, and then, with every mass set to 25 u, melted the middle of the stack at 5000 K, held it at 3200 K for 4.5 ps, cooled it to 1400 K in 9 ps and then to 100 K, and relaxed it. r²SCAN at 500 eV (PAW, Γ point, dipole correction) then relaxed it for up to 12 steps, towards 0.12 eV/Å. Atoms tagged 0 stayed where the potentials put them, and those tagged 2 moved as one body. The undoped stacks' and crystalline oxides' values were calculated beforehand in the DFT code, with the same PAW files. A threshold shift is the vacuum step of a blank, which is the same stack with a layer of HfO₂, less this stack's. The blank's layer has as many cations as this one. What HSE06 adds to the blank is taken from a blank with eight. No cell was tested for whether bonds still join the silica to the hafnia.", "check_against_measurements": "At this dose the method failed its check. With La, Al and Y, mean shifts from the blank were 0.37 V off, where predicting no shift gives 0.29, though the three came out in the measured order. From the stack with no layer, which wasn't the check's zero, they were 0.20 V off. The measured values were interpolated or scaled from other doses, and the other elements and quantities are unchecked at this one. Measured with Al alone, in other stacks: +40 mV for each 10¹⁴/cm² (Suarez-Segovia et al., IEEE Electron Device Letters), and +0.12 V for 0.56 nm of its oxide (Zheng et al., IEEE Transactions on Electron Devices, 2022). No measured shift was compared for Ce.", "limits": "There is no silicon channel, gate metal or fixed charge, and the layer was put at the interface by hand. The potentials have no explicit long-range electrostatics. PET-MAD's energies favour large dipoles more than r²SCAN's do, so it probably exaggerates differences between layers. The slab's free faces can set its gap. The melt's height is fixed by an assumed volume for each oxide, which the added thickness mostly repeats.", "note": "This is one small glass. Its step scatters from glass to glass by 0.6 to 1.2 V, depending on the layer, so only the mean of many is a prediction. A state's shares are as the DFT code divides it among the atoms, and another division would give other shares.", "zero_of_the_shifts": "The blank only adds HfO₂ to HfO₂, which should shift nothing, yet its vacuum step lies 0.41 ± 0.05 V from that of the stack with no layer, for an unknown cause. So the zero of these shifts is unsure by about that much, and those from the blank were mostly more negative than the measured ones.", "threshold_shift_of_all_cells_V": {"mean": -0.475, "standard_error": 0.065, "cells": 122, "mean_from_the_stack_with_no_layer": -0.058}, "r2SCAN": {"vacuum_step_hafnia_less_silica_eV": -2.674, "slab_gap_eV": 0.576, "highest_filled_state_shares": {"O": 0.95, "Si": 0.03, "Hf": 0.0, "Ce": 0.0, "Al": 0.02}, "lowest_empty_state_shares": {"O": 0.04, "Si": 0.0, "Hf": 0.0, "Ce": 0.96, "Al": 0.0}, "threshold_shift_V": 0.629, "largest_force_left_eV_per_angstrom": 0.136, "dopants": {"Al": {"effective_coordination_number": 4.11, "oxygen_bond_angstrom": 1.774, "share_of_its_oxygens_on_Si": 0.57, "share_of_its_oxygens_on_Hf": 0.39}, "Ce": {"effective_coordination_number": 5.2, "oxygen_bond_angstrom": 2.224, "share_of_its_oxygens_on_Si": 0.17, "share_of_its_oxygens_on_Hf": 0.62}}, "Si_O_Si_bridges": 41, "oxygens_on_one_Si": 15, "O_O_bonds": 0}, "structure_from_the_learned_potentials": {"cell_angstrom": [10.5, 10.5, 30.0], "elements": "O O O O Si O O Si O O O Si O O Si O O Si O O O O O O O O O O Si O Si O Si O O Si O Si O O O O Si O Si O O Si O O Si Si Si O O Si O O O O O Si Si O Si Si O Si Si Si O O O O O O O O O O Hf Hf Hf Hf Hf O Hf O O Hf Hf O O O O O O O O Hf O O O Hf Hf O Hf O O Hf Hf O Hf O O Hf O O O O O O Hf O O Hf Hf Hf O O Hf Hf Hf O Hf O O O O O O O O O O O O O O O O Ce Al O Ce Ce O O O O O O O O Al Al Ce Al Ce Al O O Al O Ce O O", "tags": "010000101011000010001100101101100111011101101010101010001111111000110110212121212221211122121222221122121221111222212111122112112111222211111221111111111111111111111111111111111", "positions_angstrom": [[1.927, 1.31, 7.576], [1.04, 9.144, 15.381], [3.949, 4.829, 5.805], [0.362, 1.265, 5.455], [1.901, 1.433, 5.943], [4.692, 8.739, 5.321], [6.342, 6.995, 11.654], [2.369, 4.428, 5.935], [9.077, 0.945, 11.649], [0.579, 6.617, 7.379], [8.121, 4.453, 14.23], [5.282, 6.605, 10.536], [9.398, 4.539, 7.156], [5.057, 4.369, 8.006], [8.849, 8.543, 6.001], [2.846, 0.21, 5.429], [0.768, 2.223, 12.192], [0.757, 1.27, 8.693], [10.086, 7.746, 5.28], [2.122, 8.178, 5.8], [0.387, 9.837, 12.368], [9.015, 6.816, 10.163], [7.41, 8.107, 5.368], [7.438, 3.297, 8.381], [5.48, 2.642, 10.044], [5.612, 6.641, 6.615], [5.038, 7.851, 9.448], [5.052, 9.148, 12.519], [5.364, 5.053, 6.575], [10.013, 4.463, 11.532], [2.421, 5.707, 11.851], [6.166, 9.104, 7.439], [8.04, 3.655, 6.904], [2.114, 4.214, 11.27], [0.39, 5.229, 9.439], [9.243, 8.224, 9.231], [9.86, 1.13, 7.888], [10.428, 0.896, 12.542], [1.055, 5.796, 18.949], [0.574, 2.707, 9.557], [2.357, 2.89, 5.382], [8.322, 9.359, 9.997], [5.042, 10.482, 16.337], [6.804, 4.389, 6.094], [0.733, 3.377, 11.029], [1.598, 4.3, 7.391], [4.102, 0.906, 11.554], [5.981, 8.136, 6.131], [6.684, 0.589, 11.193], [1.528, 5.65, 5.18], [5.321, 1.1, 10.521], [9.491, 1.085, 6.301], [6.063, 3.862, 9.164], [8.904, 10.156, 5.849], [3.611, 9.394, 7.627], [0.962, 7.053, 5.862], [3.794, 6.212, 11.159], [0.285, 8.451, 9.536], [8.045, 8.514, 16.2], [1.136, 0.323, 9.876], [6.068, 5.243, 10.009], [8.026, 10.243, 11.348], [3.709, 9.939, 12.226], [8.875, 8.168, 7.575], [4.966, 9.235, 8.518], [0.256, 5.11, 7.894], [9.949, 3.272, 16.749], [6.493, 8.367, 15.749], [3.306, 9.262, 6.027], [10.246, 5.911, 10.735], [5.102, 0.14, 9.248], [8.444, 2.309, 6.081], [2.543, 6.595, 24.758], [2.504, 0.233, 21.155], [2.539, 1.346, 24.76], [2.59, 2.805, 20.924], [6.041, 9.036, 24.816], [9.612, 0.326, 21.045], [4.288, 1.386, 22.806], [4.374, 8.252, 19.165], [9.542, 5.224, 23.286], [4.291, 2.639, 24.39], [0.792, 7.888, 24.388], [6.716, 5.355, 15.318], [7.79, 7.888, 24.388], [6.019, 0.301, 21.183], [0.688, 6.975, 20.759], [9.384, 8.029, 20.911], [7.79, 1.388, 22.805], [0.792, 2.638, 24.389], [0.848, 1.64, 20.633], [2.542, 9.036, 24.82], [9.609, 2.778, 20.681], [0.793, 4.11, 23.0], [0.787, 1.387, 22.804], [2.542, 3.787, 24.818], [9.54, 6.592, 24.758], [7.788, 6.638, 22.803], [2.552, 5.471, 21.143], [2.617, 9.44, 19.498], [6.04, 6.595, 24.758], [9.542, 3.784, 24.811], [4.235, 5.738, 19.054], [2.544, 10.474, 23.291], [6.023, 9.568, 19.492], [6.041, 1.346, 24.76], [6.041, 5.224, 23.287], [7.931, 9.253, 12.688], [9.579, 5.52, 21.022], [7.76, 6.915, 20.695], [4.313, 1.674, 20.686], [7.791, 9.361, 23.0], [6.041, 10.475, 23.29], [9.542, 9.032, 24.811], [6.042, 3.786, 24.815], [4.083, 7.115, 17.401], [4.289, 6.636, 22.801], [6.022, 5.473, 21.046], [7.565, 8.221, 18.94], [4.282, 0.291, 19.243], [6.062, 8.079, 20.991], [4.291, 4.109, 23.001], [4.291, 7.886, 24.388], [8.473, 5.698, 16.431], [5.999, 2.808, 20.76], [7.792, 2.639, 24.389], [7.806, 1.711, 20.667], [6.056, 4.282, 19.237], [4.291, 9.359, 23.001], [2.627, 7.991, 20.977], [2.584, 4.29, 19.508], [4.344, 6.914, 20.768], [9.543, 10.474, 23.288], [0.795, 9.36, 23.002], [2.542, 5.224, 23.288], [7.791, 4.111, 22.999], [7.719, 3.104, 19.04], [2.198, 2.743, 15.992], [0.909, 6.167, 15.874], [7.686, 5.756, 18.968], [1.029, 3.083, 18.968], [9.542, 1.342, 24.761], [0.79, 6.635, 22.804], [3.348, 5.431, 16.558], [2.956, 10.21, 13.632], [10.131, 1.002, 14.189], [6.089, 7.036, 16.726], [0.783, 8.622, 19.613], [2.458, 5.664, 13.482], [5.518, 1.489, 16.407], [2.795, 9.073, 11.224], [9.488, 9.577, 19.042], [6.439, 8.234, 12.798], [6.599, 7.346, 14.395], [0.899, 1.401, 16.732], [9.54, 4.208, 18.956], [5.726, 9.644, 15.066], [5.201, 4.272, 14.671], [5.716, 9.418, 17.384], [1.152, 0.481, 18.937], [1.028, 6.605, 11.517], [4.22, 3.174, 18.908], [3.418, 10.35, 16.352], [6.052, 4.409, 17.143], [8.101, 7.076, 17.552], [1.171, 9.344, 10.749], [9.925, 4.476, 15.09], [2.544, 6.178, 15.109], [9.674, 9.467, 14.752], [2.776, 9.302, 15.055], [9.802, 0.099, 16.909], [2.304, 7.971, 17.772], [0.886, 6.94, 17.496], [9.799, 7.538, 17.853], [4.352, 3.279, 16.266], [7.626, 0.364, 19.193], [3.469, 7.684, 15.388]]}, "structure_after_r2SCAN": {"cell_angstrom": [10.5, 10.5, 30.0], "elements": "O O O O Si O O Si O O O Si O O Si O O Si O O O O O O O O O O Si O Si O Si O O Si O Si O O O O Si O Si O O Si O O Si Si Si O O Si O O O O O Si Si O Si Si O Si Si Si O O O O O O O O O O Hf Hf Hf Hf Hf O Hf O O Hf Hf O O O O O O O O Hf O O O Hf Hf O Hf O O Hf Hf O Hf O O Hf O O O O O O Hf O O Hf Hf Hf O O Hf Hf Hf O Hf O O O O O O O O O O O O O O O O Ce Al O Ce Ce O O O O O O O O Al Al Ce Al Ce Al O O Al O Ce O O", "tags": "010000101011000010001100101101100111011101101010101010001111111000110110212121212221211122121222221122121221111222212111122112112111222211111221111111111111111111111111111111111", "positions_angstrom": [[1.927, 1.31, 7.576], [1.255, 8.755, 15.069], [3.949, 4.829, 5.805], [0.362, 1.265, 5.455], [1.901, 1.433, 5.943], [4.692, 8.739, 5.321], [6.576, 7.046, 11.515], [2.369, 4.428, 5.935], [9.268, 1.07, 11.544], [0.579, 6.617, 7.379], [8.196, 4.28, 13.781], [5.456, 6.64, 10.461], [9.398, 4.539, 7.156], [5.057, 4.369, 8.006], [8.849, 8.543, 6.001], [2.846, 0.21, 5.429], [0.953, 2.384, 12.068], [0.757, 1.27, 8.693], [10.086, 7.746, 5.28], [2.122, 8.178, 5.8], [0.554, 9.887, 12.241], [9.165, 7.014, 10.256], [7.41, 8.107, 5.368], [7.438, 3.297, 8.381], [5.453, 2.698, 10.018], [5.612, 6.641, 6.615], [5.086, 7.842, 9.396], [5.256, 9.194, 12.12], [5.364, 5.053, 6.575], [10.249, 4.642, 11.669], [2.582, 5.687, 11.615], [6.166, 9.104, 7.439], [8.04, 3.655, 6.904], [2.253, 4.294, 10.852], [0.23, 5.172, 9.45], [9.324, 8.334, 9.173], [9.86, 1.13, 7.888], [10.674, 0.996, 12.332], [1.423, 5.732, 18.471], [0.512, 2.741, 9.478], [2.357, 2.89, 5.382], [8.444, 9.52, 9.899], [5.309, 10.373, 15.877], [6.804, 4.389, 6.094], [0.837, 3.5, 10.859], [1.598, 4.3, 7.391], [4.194, 0.975, 11.557], [5.981, 8.136, 6.131], [6.835, 0.797, 11.116], [1.528, 5.65, 5.18], [5.394, 1.159, 10.488], [9.491, 1.085, 6.301], [6.087, 3.88, 9.134], [8.904, 10.156, 5.849], [3.611, 9.394, 7.627], [0.962, 7.053, 5.862], [4.002, 6.24, 11.148], [0.389, 8.571, 9.357], [8.43, 8.486, 15.805], [1.16, 0.438, 9.96], [6.207, 5.268, 9.942], [8.161, 10.423, 11.226], [3.863, 9.936, 12.063], [8.875, 8.168, 7.575], [4.966, 9.235, 8.518], [0.256, 5.11, 7.894], [10.229, 3.34, 16.22], [6.836, 8.406, 15.464], [3.306, 9.262, 6.027], [10.369, 6.046, 10.729], [5.151, 0.123, 9.283], [8.444, 2.309, 6.081], [2.961, 6.569, 24.189], [2.922, 0.209, 20.557], [2.957, 1.32, 24.192], [2.976, 2.787, 20.341], [6.459, 9.009, 24.247], [10.035, 0.303, 20.485], [4.706, 1.359, 22.237], [4.816, 8.207, 18.535], [9.959, 5.198, 22.717], [4.709, 2.612, 23.821], [1.21, 7.861, 23.819], [6.918, 5.4, 14.802], [8.208, 7.862, 23.819], [6.431, 0.284, 20.632], [1.103, 6.975, 20.205], [9.789, 7.995, 20.396], [8.208, 1.362, 22.236], [1.209, 2.611, 23.82], [1.268, 1.592, 20.059], [2.96, 9.01, 24.251], [10.033, 2.754, 20.097], [1.21, 4.083, 22.431], [1.205, 1.36, 22.235], [2.959, 3.761, 24.249], [9.958, 6.566, 24.189], [8.206, 6.611, 22.234], [2.97, 5.444, 20.579], [3.03, 9.421, 18.829], [6.457, 6.568, 24.189], [9.959, 3.757, 24.242], [4.679, 5.653, 18.578], [2.961, 10.448, 22.722], [6.443, 9.533, 18.98], [6.459, 1.319, 24.192], [6.459, 5.198, 22.718], [8.102, 9.405, 12.547], [9.964, 5.488, 20.456], [8.165, 6.873, 20.146], [4.706, 1.647, 20.118], [8.208, 9.335, 22.431], [6.459, 10.448, 22.721], [9.96, 9.006, 24.242], [6.46, 3.76, 24.246], [4.403, 6.917, 16.943], [4.707, 6.609, 22.232], [6.463, 5.44, 20.499], [7.953, 8.168, 18.452], [4.724, 0.254, 18.686], [6.454, 8.055, 20.475], [4.709, 4.082, 22.432], [4.708, 7.86, 23.819], [8.781, 5.767, 15.764], [6.401, 2.778, 20.223], [8.209, 2.612, 23.82], [8.222, 1.691, 20.108], [6.456, 4.221, 18.702], [4.709, 9.333, 22.432], [3.061, 7.983, 20.358], [2.981, 4.264, 18.922], [4.756, 6.906, 20.22], [9.96, 10.448, 22.719], [1.213, 9.334, 22.433], [2.959, 5.197, 22.719], [8.208, 4.084, 22.43], [8.122, 3.066, 18.491], [2.559, 2.613, 15.408], [1.137, 5.961, 15.463], [8.059, 5.693, 18.397], [1.417, 3.049, 18.351], [9.959, 1.316, 24.192], [1.208, 6.609, 22.235], [3.428, 5.186, 16.389], [3.2, 10.043, 13.536], [10.464, 1.069, 13.997], [6.414, 7.044, 16.387], [1.189, 8.636, 19.095], [2.448, 5.37, 13.199], [5.66, 1.403, 15.775], [2.928, 9.118, 11.048], [9.876, 9.515, 18.505], [6.626, 8.345, 12.601], [6.954, 7.375, 14.09], [1.089, 1.552, 16.269], [9.947, 4.22, 18.425], [5.93, 9.495, 14.613], [5.155, 4.653, 14.275], [6.318, 9.518, 16.854], [1.56, 0.473, 18.335], [1.255, 6.715, 11.316], [4.625, 3.11, 18.365], [3.764, 9.944, 16.175], [6.377, 4.379, 16.58], [8.452, 7.0, 17.06], [1.308, 9.356, 10.601], [10.093, 4.519, 14.435], [2.799, 5.856, 14.784], [9.968, 9.446, 14.392], [2.988, 8.989, 14.849], [10.128, 0.028, 16.428], [2.645, 7.809, 17.309], [1.204, 6.835, 17.002], [10.137, 7.358, 17.469], [4.624, 3.25, 15.745], [8.05, 0.322, 18.672], [3.744, 7.36, 14.963]]}, "run_times": ["melt and quench of 2 cells with the learned potential PET-MAD, 64 runs (177 atoms): 2,208 to 4,843 s each on 4 vCPUs (AMD EPYC, Intel Xeon).", "r²SCAN relaxation, 127 runs (177 atoms): 506 to 12,526 s each on 16 vCPUs (AMD EPYC, Intel Xeon).", "HSE06 single point, 4 runs (177 atoms): 598 to 713 s each on 16 vCPUs (AMD EPYC).", "r²SCAN relaxation, with no result as it passed its time limit: 21,604 s on 16 vCPUs (AMD EPYC)."]}